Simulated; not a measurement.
{"formula": "Sr3(SH)4S", "space_group": "P-3m1", "property": "band gap", "method": {"name": "HSE06, without phonons or spin–orbit coupling, but for the values that name the coupling", "program": "dft", "known_error": "In our tests on crystals other than halides to which it gave 4 to 6 eV, HSE06 missed 14 measured band gaps by 0.4 eV on average, nearly always too narrow, and 28 edges of absorption by as much, either way."}, "structure": {"cell": {"a": 4.486, "c": 15.626}, "sites": [["Sr", "1a", 0, 0, 0], ["Sr", "2d", "1/3", "2/3", 0.3918], ["H", "2d", "1/3", "2/3", 0.1777], ["H", "2d", "1/3", "2/3", 0.7865], ["S", "1b", 0, 0, 0.5], ["S", "2d", "1/3", "2/3", 0.0919], ["S", "2d", "1/3", "2/3", 0.7006]], "relaxed_in": "r²SCAN+rVV10", "starting_structure": "a calculated one, made by putting other elements into a structure from the Materials Project or the Crystallography Open Database and relaxing it with the learned potential PET-OMat"}, "values": {"band_gap_eV": 4.13, "gap_type": "indirect", "valence_top_at": "Γ", "conduction_bottom_at": "M", "least_direct_gap_eV": 4.54, "least_direct_gap_at": "M", "band_gap_with_spin_orbit_eV": 4.1}, "ground_state": {"method": "r²SCAN+rVV10", "program": "dft", "energy_above_hull_meV_per_atom": 57, "band_gap_eV": 3.45, "magnetic_order": "none"}, "notes_on_the_results": {"notes": ["The gap with spin–orbit coupling is HSE06's, less the 0.03 eV that the coupling takes from the gap in r²SCAN on this structure."]}, "run_times": {"this_property": ["HSE06 single point with band energies (12 atoms, 36 k-points, bands at 2 k-points): 24 s on 16 vCPUs (Intel Xeon).", "r²SCAN single point, 2 runs (12 atoms): 7 s (36 k-points) and 21 s (225 k-points) on 4 vCPUs (Intel Xeon).", "r²SCAN single point with band energies, 2 runs (12 atoms, 36 k-points): 16 s (bands at 31 k-points) and 26 s (bands at 51 k-points) on 4 vCPUs (Intel Xeon).", "r²SCAN+SOC single point with band energies (12 atoms, 36 k-points, with a search for the band edges over many further k-points): 7 s on 16 vCPUs (Intel Xeon).", "Together these used 13 vCPU-minutes.", "Of these, the runs added for a study of the band edges with spin–orbit coupling (methods run: r²SCAN, r²SCAN+SOC) used 6.5 vCPU-minutes.", "A calculation may also rest on runs that weren't added for it."]}}